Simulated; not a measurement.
{"material": "amorphous Si₆₀Ca₃₀Al₁₀ oxide", "family": "silicate glasses and oxynitrides", "design": {"base": "Si", "second": "Al", "second_percent": 10, "third": "Ca", "third_percent": 30, "fourth": null, "fourth_percent": 0, "nitrogen": 0}, "nominal_atomic_percent": {"Al": 3.77, "Ca": 11.32, "O": 62.26, "Si": 22.64}, "method": "One cell of this glass, which learned potentials quenched from the melt and DFT then relaxed. One cell's values scatter about the glass's. Springs kept the hot anions from pairing. So fast a quench leaves more disorder than a real glass has, and the composition may really crystallise or unmix. VASP then calculated the cells in r²SCAN+rVV10 at one k-point, without spin. A cell counts as relaxed if no force is over 0.15 eV/Å. A learned potential proposes how the ions follow a strain or a field, and directions in which it slides are pinned. That can leave one cell's modulus a fifth too high. The moduli are Voigt's averages, an upper bound. Neighbours are counted within 1.32 times the cation's usual distance to its three nearest anions, and their means are over the cations. The mean bond length averages each kind of bond's median. The formation energy is from the elements' crystals and molecules, whose runs had their own cutoff and k-meshes, with no correction. The electrons' responses are plain r²SCAN's. The spectrum is of independent electrons on a finer mesh, with the empty bands raised by HSE06's shift. Tauc's line is fitted where α is 30,000 to 200,000 per cm, and no gap is given where it ends well below the cells' lowest transitions. The index is at 633 nm, from ε∞ in a finite field, with that spectrum's dispersion.", "check_against_measurements": {"summary": "Against measurements on dense films and bulk glasses of oxides and oxynitrides, this method's mean error, and its root-mean-square error in a change, were: density 1% low and 5% (45 cases); Young's modulus 18% low and 21% (29 cases); index 1% high and 3% (34 cases); dielectric constant κ 3% low and 37% (76 cases); Tauc gap 13% low and 23% (31 cases, and 1 with no value). Over amorphous materials of all sorts, they were 1% high and 2% for 50 bond lengths, and 1% high and 13% for 53 coordination numbers. No formation energy or thermal conductivity was compared.", "properties": {"density": {"bar": "met", "least_change_taken_as_resolved": "12%"}, "Young's modulus": {"bar": "missed, with an error in a change of 21% (23% among films), against a bar of 11% and 64% for predicting no change", "least_change_taken_as_resolved": "26%"}, "refractive index": {"bar": "missed, with an error in a change of 4.1% among films, against a bar of 3.5% and 19% for predicting no change", "least_change_taken_as_resolved": "7%"}, "dielectric constant κ": {"bar": "missed, with an error in a change of 37% (45% among films), against a bar of 15% and 90% for predicting no change", "least_change_taken_as_resolved": "57%"}, "Tauc gap": {"bar": "missed, with an error in a change of 23%, against a bar of 9% and 39% for predicting no change", "least_change_taken_as_resolved": "26%"}, "mean bond length": {"bar": "missed, with an error in a change of 2.7% among films, against a bar of 2% and 22% for predicting no change", "least_change_taken_as_resolved": "4%"}, "mean coordination number": {"bar": "missed, with an error in a change of 13% (15% among films), against a bar of 10% and 69% for predicting no change", "least_change_taken_as_resolved": "17%"}}}, "atoms_in_the_cell": {"Al": 4, "Ca": 11, "O": 63, "Si": 23}, "density_g_per_cm3": 2.64, "youngs_modulus_gpa": 67.257, "mean_coordination": 4.658, "mean_bond_length_angstrom": 1.943, "formation_energy_ev_per_atom": -3.114, "bulk_modulus_gpa": 49.507, "shear_modulus_gpa": 26.405, "failures": [], "structure_from_the_learned_potential": {"cubic_cell_side_angstrom": 11.197, "positions_angstrom": {"Al": [[5.096, 10.427, 3.164], [8.893, 10.136, 8.854], [10.281, 6.591, 10.229], [8.154, 3.722, 7.923]], "Ca": [[10.727, 2.221, 6.312], [4.715, 5.536, 4.897], [2.071, 6.503, 6.845], [8.315, 4.415, 0.188], [9.115, 10.069, 3.108], [7.066, 7.043, 3.139], [5.394, 0.763, 9.968], [4.175, 7.57, 1.143], [7.605, 8.09, 6.462], [2.085, 9.535, 4.402], [3.985, 4.668, 9.451]], "O": [[9.469, 2.48, 8.253], [6.933, 5.074, 4.574], [9.702, 0.551, 5.223], [5.834, 7.591, 5.003], [1.438, 0.342, 3.934], [1.753, 2.588, 10.751], [1.564, 0.619, 9.054], [3.603, 2.458, 8.908], [8.054, 0.439, 9.335], [0.848, 9.367, 1.688], [8.501, 6.53, 10.526], [1.706, 9.289, 8.639], [1.675, 7.014, 2.51], [2.222, 0.243, 0.654], [0.569, 7.096, 4.907], [2.735, 9.004, 11.111], [3.338, 9.673, 2.393], [10.42, 7.849, 2.976], [7.526, 3.239, 6.42], [9.423, 2.09, 11.011], [6.898, 5.096, 1.587], [0.965, 2.995, 8.334], [10.69, 4.848, 9.929], [8.262, 9.146, 1.35], [4.13, 2.034, 0.527], [2.138, 2.396, 2.207], [4.872, 6.218, 2.742], [10.538, 10.317, 9.405], [7.359, 2.454, 3.967], [9.363, 3.955, 4.667], [2.436, 5.363, 4.695], [6.513, 1.986, 1.58], [0.24, 11.007, 7.04], [4.604, 9.987, 4.824], [4.079, 10.442, 9.256], [10.813, 9.342, 5.148], [5.337, 8.586, 7.198], [4.523, 0.921, 2.906], [6.321, 8.007, 0.021], [10.458, 7.181, 8.583], [4.53, 5.292, 0.321], [6.176, 10.687, 0.318], [6.276, 6.787, 8.948], [4.758, 3.651, 2.518], [3.779, 7.756, 9.178], [11.132, 5.016, 7.266], [0.214, 2.656, 3.985], [5.782, 8.966, 2.285], [3.218, 8.024, 5.702], [11.103, 7.181, 0.428], [1.946, 5.365, 8.901], [6.864, 11.061, 3.389], [8.581, 5.393, 7.84], [9.661, 6.961, 6.089], [11.192, 1.192, 1.781], [4.386, 5.98, 7.371], [8.6, 8.274, 4.448], [8.761, 1.011, 2.192], [7.495, 3.101, 9.522], [9.775, 3.433, 1.991], [0.105, 5.149, 3.233], [7.926, 8.747, 9.182], [9.003, 9.921, 7.08]], "Si": [[6.732, 9.369, 0.979], [4.722, 8.584, 5.608], [1.315, 6.077, 3.848], [10.155, 10.514, 6.096], [7.7, 3.735, 4.895], [9.944, 6.153, 7.447], [4.94, 7.286, 8.131], [7.305, 7.527, 10.016], [0.36, 7.8, 1.817], [2.518, 1.824, 0.744], [2.08, 2.127, 9.192], [5.287, 5.018, 1.728], [8.664, 1.896, 9.55], [3.125, 9.239, 9.499], [10.199, 7.837, 4.698], [1.022, 1.546, 3.056], [7.287, 1.305, 2.857], [4.931, 2.137, 1.975], [10.428, 3.846, 3.461], [0.593, 4.551, 8.758], [0.684, 10.564, 8.576], [9.822, 1.89, 1.375], [2.305, 9.942, 1.197]]}}, "structure_relaxed_by_dft": {"cubic_cell_side_angstrom": 11.148, "positions_angstrom": {"Al": [[5.096, 10.35, 3.128], [8.815, 10.084, 8.804], [10.242, 6.556, 10.145], [8.075, 3.701, 7.906]], "Ca": [[10.764, 2.266, 6.312], [4.676, 5.452, 4.899], [2.045, 6.516, 6.866], [8.278, 4.388, 0.221], [9.068, 9.993, 3.004], [7.004, 6.969, 3.171], [5.344, 0.746, 9.845], [4.168, 7.531, 1.13], [7.586, 8.048, 6.433], [2.065, 9.509, 4.412], [3.987, 4.612, 9.423]], "O": [[9.397, 2.46, 8.218], [6.902, 5.039, 4.558], [9.67, 0.665, 5.236], [5.78, 7.516, 5.008], [1.489, 0.384, 3.944], [1.763, 2.595, 10.705], [1.536, 0.572, 9.077], [3.599, 2.396, 8.851], [7.974, 0.424, 9.323], [0.88, 9.337, 1.68], [8.474, 6.493, 10.467], [1.668, 9.196, 8.6], [1.657, 6.943, 2.458], [2.272, 0.276, 0.685], [0.619, 7.209, 4.855], [2.75, 8.986, 11.052], [3.369, 9.612, 2.392], [10.35, 7.827, 2.905], [7.336, 3.222, 6.453], [9.385, 2.081, 10.987], [6.866, 5.122, 1.591], [0.955, 2.936, 8.295], [10.627, 4.804, 9.87], [8.244, 9.301, 1.131], [4.16, 2.071, 0.502], [2.188, 2.444, 2.215], [4.806, 6.182, 2.754], [10.453, 10.253, 9.367], [7.265, 2.41, 4.001], [9.292, 3.851, 4.738], [2.393, 5.353, 4.712], [6.556, 1.975, 1.562], [0.253, 10.937, 7.005], [4.624, 9.936, 4.802], [4.055, 10.367, 9.112], [10.697, 9.38, 5.045], [5.349, 8.523, 7.196], [4.545, 0.901, 2.872], [6.286, 7.985, 11.132], [10.442, 7.128, 8.493], [4.504, 5.261, 0.328], [5.916, 10.632, 0.358], [6.233, 6.667, 8.929], [4.783, 3.616, 2.527], [3.749, 7.679, 9.131], [11.096, 4.948, 7.204], [0.266, 2.697, 3.992], [5.829, 8.876, 2.283], [3.184, 8.045, 5.754], [11.071, 7.168, 0.375], [1.946, 5.305, 8.87], [6.865, 10.972, 3.349], [8.541, 5.359, 7.754], [9.654, 6.908, 5.994], [0.055, 1.237, 1.783], [4.352, 5.917, 7.319], [8.532, 8.235, 4.392], [8.783, 1.029, 2.258], [7.442, 3.094, 9.516], [9.731, 3.443, 2.03], [0.002, 5.203, 3.343], [7.866, 8.66, 9.054], [8.945, 9.909, 7.029]], "Si": [[6.667, 9.361, 0.928], [4.704, 8.55, 5.614], [1.295, 6.09, 3.851], [10.091, 10.531, 6.053], [7.615, 3.682, 4.933], [9.912, 6.101, 7.359], [4.923, 7.209, 8.094], [7.268, 7.466, 9.947], [0.369, 7.773, 1.771], [2.552, 1.86, 0.751], [2.074, 2.076, 9.157], [5.255, 4.995, 1.739], [8.608, 1.879, 9.531], [3.107, 9.175, 9.429], [10.148, 7.838, 4.635], [1.073, 1.59, 3.065], [7.283, 1.285, 2.871], [4.967, 2.116, 1.948], [10.356, 3.841, 3.519], [0.591, 4.495, 8.715], [0.658, 10.485, 8.546], [9.81, 1.902, 1.397], [2.341, 9.918, 1.197]]}}, "run_times": ["melt and quench on the learned potential PET-MAD-S 1.6 (with VASP's single points, to correct its pressure), 6 runs (98 to 103 atoms): 6,612 to 8,080 s each on 4 vCPUs (AMD EPYC).", "r²SCAN+rVV10 relaxation in VASP, 6 runs (98 to 103 atoms): 280 to 2,750 s each on 16 vCPUs (AMD EPYC).", "r²SCAN response to a field in VASP, 4 runs (98 to 103 atoms): 1,029 to 2,357 s each on 16 vCPUs (AMD EPYC).", "r²SCAN+rVV10 force constants in VASP, 4 runs (98 to 103 atoms): 466 to 1,284 s each on 16 vCPUs (AMD EPYC, Intel Xeon).", "r²SCAN+rVV10 elastic constants in VASP, 5 runs (98 to 103 atoms): 757 to 1,462 s each on 16 vCPUs (AMD EPYC).", "HSE06 levels in VASP, 4 runs (98 to 103 atoms): 198 to 278 s each on 16 vCPUs (AMD EPYC).", "r²SCAN optical spectrum in VASP, 4 runs (98 to 103 atoms): 398 to 759 s each on 16 vCPUs (AMD EPYC, Intel Xeon).", "r²SCAN response to a field in VASP (again, by damped steps, as the Born charges had missed their sum rule) (103 atoms): 2,583 s on 16 vCPUs (AMD EPYC)."]}